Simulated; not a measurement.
{"formula": "CaCo2AsP", "space_group": "I4mm", "property": "band gap", "method": {"name": "HSE06, without phonons or spin–orbit coupling", "program": "dft", "known_error": "In our tests HSE06 closed several narrow gaps, of up to 0.3 eV, and an optical one of 0.75 eV. A zero can also be false where the real crystal has a lower symmetry."}, "notes": ["The run keeps the crystal's symmetry, so it could miss a gap that needs orbitals or charges to order.", "The remaining notes are on the crystal's structure and ground state.", "r²SCAN puts the magnetic metals Cr, Fe and Co too low in energy beside many of their compounds, so one that has been made can seem unstable, most of all where that element is among its competing phases.", "r²SCAN can give a metal moments that are too large, or that the real one lacks, and can choose the wrong order."], "caution": "Some of these results are doubtful; see the notes after them.", "structure": {"cell": {"a": 3.913, "c": 9.888}, "sites": [["Ca", "2a", 0, 0, 0], ["Co", "4b", 0, 0.5, 0.2413], ["As", "2a", 0, 0, 0.3671], ["P", "2a", 0, 0, 0.6391]], "relaxed_in": "r²SCAN", "starting_structure": "a calculated one from the Open Quantum Materials Database"}, "values": {"band_gap_eV": 0.0, "sizes_of_the_largest_moments_within_atomic_spheres_μB": {"Co": 1.24}}, "ground_state": {"method": "r²SCAN", "program": "dft", "energy_above_hull_meV_per_atom": 63, "band_gap_eV": 0.0, "magnetic_order": "ferromagnetic"}, "notes_on_the_results": {"notes": ["Neither spin has a gap at the Fermi level in HSE06.", "HSE06's run for the gap ends with other moments than the ground state's: the net moment per formula unit goes from 1.49 to 2.16 μB."]}, "run_times": {"this_property": ["HSE06 single point with band energies (5 atoms, 243 k-points, bands at 10 k-points, spin-polarised): 41 s on 16 vCPUs (AMD EPYC).", "HSE06 single point (5 atoms, 243 k-points, spin-polarised): 36 s on 16 vCPUs (AMD EPYC).", "Together these used 21 vCPU-minutes."]}}